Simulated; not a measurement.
{"formula": "BaYCuTe3", "space_group": "Cmcm", "property": "point defect", "of": {"defect": "Ba on Y's site"}, "method": {"name": "r²SCAN+rVV10 supercell at one k-point, searched from several starting structures in PBEsol, corrected for its size, and set against HSE06's band edges", "program": "VASP 6.6.1, with our DFT code for the band edges and the permittivity, and pydefect 0.10.1 for the correction"}, "notes": ["Charges from +1 to −1 were calculated, in a supercell of 48 atoms whose images lie 9.9 Å apart. There, at one mean-value k-point, away from Γ, VASP relaxed eight defect structures with PBEsol, and then, with r²SCAN+rVV10, the best at each charge that the defect held. A relaxation stops, often at its first step in the second functional, once it is predicted to gain under 4 meV more in the first or 8 meV in the second, and that gain is counted. One that runs out of steps may have up to 50 meV left. The size correction (after Kumagai and Oba) uses a static permittivity of 13.5 to 17.6 by axis.", "Only the nearest neighbours are listed, so longer bonds may be left out.", "The remaining notes are on the crystal's structure and ground state.", "r²SCAN+rVV10 puts Cu's and Ag's filled d levels too high, so such a compound's gap is typically 0.6 to 1.1 eV too narrow, and can close.", "With spin–orbit coupling a gap in r²SCAN+rVV10 is usually too narrow, so it needn't be nearer the real one than the gap without."], "structure": {"cell": {"a": 4.41, "b": 14.79, "c": 11.355}, "sites": [["Ba", "4c", 0, 0.2507, 0.25], ["Y", "4a", 0, 0, 0], ["Cu", "4c", 0, 0.5334, 0.25], ["Te", "4c", 0, 0.9306, 0.25], ["Te", "8f", 0, 0.3625, 0.5613]], "relaxed_in": "r²SCAN+rVV10", "starting_structure": "a measured one from the Crystallography Open Database"}, "values": {"host_band_gap_eV": 1.16, "stable_charges": [0, -1], "transition_levels": [{"charges": "0/-1", "above_valence_band_eV": 0.02, "below_conduction_band_eV": 1.14, "kind": "shallow acceptor"}], "formation_energy_with_fermi_level_at_valence_band_top_eV": {"0": 1.42, "-1": 1.45}, "formation_energy_with_fermi_level_in_mid_gap_eV": 0.87, "growth_for_these_energies": {"favours_the_defect": "most", "chemical_potentials_from_elements_at_0_K_eV": {"Ba": -4.16, "Y": -4.44}, "in_equilibrium_with": ["solid BaTe from the Materials Project", "solid BaTe₂ from the Materials Project", "solid Cu₅Te₄ from our own calculations"]}, "opposite_growth": {"chemical_potentials_from_elements_at_0_K_eV": {"Ba": -4.39, "Y": -3.92}, "in_equilibrium_with": ["elemental Cu", "solid Y₂Te₃ from the Materials Project"], "adds_to_formation_energy_eV": 0.75}}, "ground_state": {"method": "r²SCAN+rVV10", "program": "our DFT code", "energy_above_hull_meV_per_atom": 0, "magnetic_order": "none"}, "notes_on_the_results": {"notes": ["Aligned by the mean electrostatic potential, HSE06's valence-band top lies 0.36 eV below r²SCAN+rVV10's, and its conduction-band bottom 0.06 eV above r²SCAN+rVV10's, whose gap is 0.74 eV with the supercell's settings. These values leave out spin–orbit coupling, which narrows the ground state's gap by 0.19 eV. Unless it is said below, a deep level stays put while those edges move, so its depth changes by that edge's shift.", "The level (0/−1) is shallow: no deeper state of its hole was found by a search that began in PBEsol, and a hydrogen-like model with a calculated band mass of 0.41 free-electron masses binds it by roughly 0.023 eV.", "At a charge of −1, it has 6 Te at 3.21 to 3.32 Å and 4 Cu at 3.67 Å, where Y had 6 Te at 3.02 to 3.08 Å and 4 Cu at 3.63 Å."], "on_the_method": {"known_error": "This sort of defect wasn't checked systematically, but donors' levels deeper than 0.1 eV were 0.4 eV from measured ones on average, and anion vacancies' 0.6 eV; formation energies were 0.5 eV off for Schottky and Frenkel pairs, nearly all in halides, and a like calculation of neutral oxygen vacancies was 0.8 eV off."}}, "run_times": {"this_property": ["Our DFT code, r²SCAN single point, 2 runs (12 atoms): 10 s (24 k-points) and 18 s (120 k-points) on 4 vCPUs (AMD EPYC).", "Our DFT code, r²SCAN single point with band energies (12 atoms, 80 k-points, bands at 82 k-points): 15 s on 16 vCPUs (AMD EPYC).", "Our DFT code, r²SCAN single point with band energies (12 atoms, 80 k-points, bands at 17 k-points): 11 s on 4 vCPUs (AMD EPYC).", "Our DFT code, HSE06 single point with band energies (12 atoms, 48 k-points, bands at 1 k-point): 3.0 min on 16 vCPUs (AMD EPYC).", "Our DFT code, HSE06 single point (12 atoms, 48 k-points): 2.6 min on 16 vCPUs (AMD EPYC).", "Our DFT code, r²SCAN single point with band energies (12 atoms, 81 k-points, bands at 4 k-points): 20 s on 4 vCPUs (AMD EPYC).", "Our DFT code, r²SCAN DFPT Γ-point phonons, permittivity and Born charges with their ground state (12 atoms, 80 k-points, 605-point k-mesh for the density and further k-points of its own for the field's response): 2.7 min on 16 vCPUs (AMD EPYC).", "pydefect, finite-size charge corrections, 8 runs: 3 to 4 s each on 4 vCPUs (AMD EPYC), summing to 27 s.", "Its runs, timed or not, include those on the perfect crystal, and any on an element, but not those behind its hull of competing phases."]}}